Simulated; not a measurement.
{"formula": "ZrNbAu2Ge4", "space_group": "P4mm", "property": "relaxed structure and formation energy", "method": {"name": "r²SCAN", "program": "dft", "known_error": "On alloys and other crystals with few anions or none in our tests, it missed measured formation enthalpies by 0.05 eV per atom and volumes by 1.5% on average. Its competing phases and elements may have used any of our builds. Put on one zero, their energies agreed within 0.13 meV per atom in nine of ten, but about one magnetic run in fifty ended in another state."}, "notes": ["A learned potential took the relaxation's first steps, and DFT finished it. No distortion of lower symmetry was looked for, except any that an order of spins or orbitals brings, so the crystal may be unstable against one.", "The values with spin–orbit coupling rest on a further run, with no atom moved. All the others leave it out.", "The hull is built from a list of measured and predicted phases of these elements, in the same method. Most of those were relaxed by a learned potential and then loosely by DFT, which in a few left the potential's cell as it was.", "In our tests the cohesive energies of 22 transition metals missed by 0.4 eV per atom on average, and a compound carries its elements' errors in proportion.", "The states at the Fermi level are averaged over about 0.1 eV.", "A label such as Ge1 counts that element's sites, in the structure's order.", "Our list of phases has no other structure of this formula, so none was compared."], "values": {"formation_energy_eV_per_atom": -0.285, "energy_above_hull_meV_per_atom": 109, "cohesive_energy_eV_per_atom": 4.6, "band_gap_eV": 0.0, "states_at_fermi_level_per_eV_per_atom": 0.25, "unenhanced_sommerfeld_coefficient_mJ_per_K2_per_mol_of_atoms": 0.6, "density_g_per_cm3": 10.26, "volume_Å3_per_atom": 17.58, "magnetic_order": "none", "formation_energy_with_spin_orbit_eV_per_atom": -0.293, "band_gap_with_spin_orbit_eV": 0.0, "states_at_fermi_level_with_spin_orbit_per_eV_per_atom": 0.25, "dimensions_of_bonding": 3, "is_polar": true, "nearest_neighbours_Å": {"Au–Au": 2.71, "Ge–Ge": 2.71, "Au–Ge": 2.75, "Nb–Ge": 2.79, "Zr–Ge": 2.8}, "neighbours": {"Zr": "8 Ge (4 at 2.80 and 4 at 2.90 Å) and 4 Au at 3.32 Å [distorted cuboctahedron]", "Nb": "8 Ge (4 at 2.79 and 4 at 2.80 Å) and 4 Au at 3.30 Å [distorted cuboctahedron]", "Au": "4 Au at 2.71 Å, 4 Ge (2 at 2.75 and 2 at 2.77 Å), 2 Nb at 3.30 Å and 2 Zr at 3.32 Å [distorted cuboctahedron]", "Ge1": "4 Au at 2.75 Å and 4 Nb at 2.80 Å", "Ge2": "4 Au at 2.77 Å and 4 Zr at 2.80 Å", "Ge3": "4 Ge at 2.71 Å, 2 Nb at 2.79 Å and 2 Zr at 2.90 Å"}, "shortest_distances_of_other_pairs_Å": {"Zr–Zr": 3.83, "Nb–Nb": 3.83}, "lowest_mixture_of_other_formulas": [{"formula": "ZrAu4", "space_group": "Pnma", "share_of_atoms": 0.312, "formation_energy_eV_per_atom": -0.464, "structure_is_from": "the Materials Project"}, {"formula": "Ge", "share_of_atoms": 0.312}, {"formula": "Zr2Nb3Ge4", "space_group": "Pnma", "share_of_atoms": 0.281, "formation_energy_eV_per_atom": -0.776, "structure_is_from": "the Materials Project"}, {"formula": "NbGe2", "space_group": "P6_222", "share_of_atoms": 0.094, "formation_energy_eV_per_atom": -0.329, "structure_is_from": "the Materials Project"}], "energy_above_that_mixture_meV_per_atom": 109}, "structure": {"cell": {"a": 3.827, "c": 9.604}, "sites": [["Zr", "1a", 0, 0, 0], ["Nb", "1b", 0.5, 0.5, 0.4372], ["Au", "2c", 0.5, 0, 0.7175], ["Ge", "1a", 0, 0, 0.5114], ["Ge", "1b", 0.5, 0.5, 0.9256], ["Ge", "2c", 0.5, 0, 0.2264]], "relaxed_in": "r²SCAN", "before_relaxation": {"source": "a calculated one from the Open Quantum Materials Database", "space_group": "P4mm", "cell": {"a": 3.875, "c": 9.556}, "sites": [["Zr", "1a", 0, 0, 0], ["Nb", "1b", 0.5, 0.5, 0.4414], ["Au", "2c", 0.5, 0, 0.7191], ["Ge", "1a", 0, 0, 0.5108], ["Ge", "1b", 0.5, 0.5, 0.9289], ["Ge", "2c", 0.5, 0, 0.228]]}}, "notes_on_the_results": {"notes": ["The formation energy is relative to ω-Zr (lower in r²SCAN than its usual form), bcc Nb, fcc Au and diamond Ge.", "No lower state came from starting with parallel or opposed spins."]}, "run_times": {"relaxation_and_ground_state": ["The learned potential PET-MAD, first guess at the structure, which DFT may not use (8 atoms): 11 s on 4 vCPUs (AMD EPYC).", "r²SCAN single point, 8 runs: from 16 s (8 atoms, 256 k-points, light settings) to 74 s (16 atoms, 128 k-points, spin-polarised, light settings) on 4 vCPUs (Intel Xeon), summing to 5.1 min.", "r²SCAN single point (16 atoms, 128 k-points, spin-polarised, light settings): 31 s on 16 vCPUs (Intel Xeon).", "r²SCAN relaxation (8 atoms, 256 k-points, 6 steps): 46 s on 4 vCPUs (Intel Xeon).", "r²SCAN relaxation (8 atoms, 648 k-points, 4 steps): 18 s on 16 vCPUs (Intel Xeon).", "r²SCAN single point with band energies (8 atoms, 300 k-points, bands at 160 k-points): 71 s on 4 vCPUs (Intel Xeon).", "r²SCAN single point with density of states (8 atoms, 128 k-points, 1,024-point k-mesh for the density of states): 39 s on 4 vCPUs (Intel Xeon).", "r²SCAN+SOC single point with density of states (8 atoms, 128 k-points, 1,024-point k-mesh for the density of states): 51 s on 16 vCPUs (Intel Xeon).", "Together these used 58 vCPU-minutes."]}}